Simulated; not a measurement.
{"formula": "W2CoB2", "space_group": "Immm", "property": "core-level shift in X-ray photoemission", "of": {"line": "B 1s", "reference": "ZrB₂, in space group 191"}, "method": {"name": "r²SCAN without spin–orbit coupling, with a core electron lifted to the Fermi level on one atom in a supercell of 40 atoms, and the valence electrons relaxed (ΔSCF). Our own script subtracts the reference crystal's result", "program": "VASP 6.6.1", "known_error": "In our tests on 43 lines of metals it missed the measured shifts by 0.3 eV on average, and Pd's and Pt's in intermetallics were about 0.6 too high."}, "notes": ["A positive shift is a higher binding energy than the reference's. The initial-state part is from the level's depth in the ground state, and the screening part is positive where the hole is screened less well than in the reference. Satellites, vibrations and surfaces are left out.", "The level's depth is from the crystal's own cell, and the screening part from two runs of the supercell with the same settings, with the hole and without. There the hole's atom is a species of its own, and the others may have softer PAW files.", "The reference was calculated at its measured structure."], "structure": {"cell": {"a": 3.167, "b": 4.54, "c": 7.067}, "sites": [["W", "4i", 0, 0, 0.2988], ["Co", "2b", 0, 0.5, 0.5], ["B", "4g", 0, 0.2931, 0]], "relaxed_in": "r²SCAN", "starting_structure": "a measured one from the Crystallography Open Database"}, "values": {"binding_energy_from_the_fermi_level_eV": 188.15, "binding_energy_shift_eV": 0.25, "initial_state_part_eV": 0.37, "screening_part_eV": -0.12, "counted_from": "the Fermi level", "reference_counted_from": "the Fermi level"}, "ground_state": {"method": "r²SCAN", "program": "our DFT code", "energy_above_hull_meV_per_atom": 0, "magnetic_order": "none"}, "run_times": {"this_property": ["VASP, r²SCAN ground state with its core levels, 2 runs: 29 s (3 atoms, 8,379 k-points) and 1.9 min (5 atoms, 1,728 k-points) on 16 vCPUs (AMD EPYC).", "VASP, r²SCAN ΔSCF core-level binding energy from a ground state and a core-hole run, 2 runs: 11 min (40 atoms, 4×4×4 k-mesh) and 12 min (81 atoms, 48 k-points) on 16 vCPUs (AMD EPYC).", "Together these used 6.9 vCPU-hours.", "Its runs, timed or not, include those on its reference."]}}